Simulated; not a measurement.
{"formula": "WGe2", "space_group": "Pnma", "property": "dilute substitutional solute", "of": {"solute": "Sb"}, "method": {"name": "r²SCAN supercell, relaxed in a fixed cell and corrected for its strain", "program": "dft", "known_error": "In pure non-magnetic metals, plain r²SCAN missed 22 measured heats of solution by 0.13 eV on average and up to 0.5, 32 changes of volume by 0.6 Å³ and up to 3.8, with transition metals' the worst, and 18 bindings with a vacancy by 0.07 eV and up to 0.2, and all three heats at saturation were 0.3 to 0.7 eV too high; no compound was checked."}, "notes": ["One atom of Sb took the place of one of Ge or W in a supercell of 48 atoms that repeats every 9.4 Å, and the atoms were relaxed in the fixed cell. Each of three unlike sites was calculated.", "An element's sites are numbered in the order in which the structure lists them.", "The values leave out spin–orbit coupling."], "caution": "The crystal's structure or ground state is in some doubt; see the notes after the results.", "structure": {"cell": {"a": 6.377, "b": 3.466, "c": 8.539}, "sites": [["W", "4c", 0.2486, 0.25, 0.1706], ["Ge", "4c", 0.0645, 0.25, 0.8685], ["Ge", "4c", 0.1337, 0.25, 0.4598]], "relaxed_in": "r²SCAN", "starting_structure": "a calculated one from the Materials Project"}, "values": {"replaces": "Ge", "site": ["Ge", "4c", 0.0645, 0.25, 0.8685], "heat_of_solution_from_its_element_eV": 0.79, "chemical_potential_of_the_replaced_atom_for_that_heat_from_its_element_eV": 0.0, "heat_of_solution_at_saturation_eV": 0.79, "change_of_volume_Å3_per_solute_atom": 7.0}, "ground_state": {"method": "r²SCAN", "program": "dft", "energy_above_hull_meV_per_atom": 69, "magnetic_order": "none"}, "notes_on_the_results": {"notes": ["Its heat of solution on Ge1 is 0.79 eV, counted from rhombohedral Sb (space group R-3m). By these energies the host lies above a mixture of other phases, and so can't grow in equilibrium. The conditions that those would set stand in for its growth, with a chemical potential, counted from the element at 0 K, of 0.00 eV for Ge. The heat would be 1.54 eV on Ge2 and 4.60 eV on W. None of the compounds of Sb that were calculated would form first in that growth, so the heat at saturation is the same. The higher the heat at saturation, the less dissolves. The host lies 69 meV per atom above its competing phases of other formulas, and is taken as level with them for the chemical potentials, which is a convention: setting them by the host and some of those phases could move a heat by many times that much.", "With the Sb on Ge1, relaxing moves the nearest atoms: 5 W by 0.04 Å outwards on average; 5 Ge by 0.06 Å outwards on average. The Sb stays on the site, and as nearest neighbours has 5 W at 2.71 to 2.83 Å and 5 Ge at 2.78 to 3.14 Å. By the cell's stress and the host's bulk modulus, each atom of Sb would swell the crystal by 7.0 Å³, or 44% of a mean atom's volume. For the fixed cell's strain, 0.02 eV has been taken off its energy there. This state has no moments, and no run started with one on the solute.", "On Ge2 the Sb would change the volume by +8.3 Å³, and has 5 Ge at 2.63 to 3.14 Å and 4 W at 2.64 to 2.73 Å. On W it would change the volume by +16.7 Å³, and has 9 Ge at 2.65 to 2.96 Å.", "No site between the atoms was calculated. Each cell was relaxed again after the Sb had been pushed 0.3 Å off its place, so that no symmetry could hold it. That gained no more than 0.02 eV. A lower form may still have been missed. Zero-point motion and the entropy of vibrations are left out.", "The remaining notes are on the crystal's structure and ground state.", "Learned potentials relaxed some other structures of this formula and put them higher, and DFT didn't calculate them, so one may still be lower."]}, "run_times": {"this_property": ["Choice of a supercell: 2 s on 16 vCPUs (AMD EPYC).", "r²SCAN single point (12 atoms, 864 k-points): 17 s on 16 vCPUs (AMD EPYC).", "r²SCAN single point, 8 runs: from 13 s (12 atoms, 864 k-points) to 2.8 min (48 atoms, 6×6×6 k-mesh) on 16 vCPUs (AMD EPYC), summing to 10 min.", "r²SCAN relaxation in a fixed cell, 9 runs (48 atoms, 3×3×3 k-mesh): from 36 s (4 steps) to 72 s (5 steps) on 16 vCPUs (AMD EPYC), summing to 7.7 min.", "Together these used 4.8 vCPU-hours.", "Its runs, timed or not, include those on the perfect crystal, but not any shared ones behind its elements' energies and its competing phases."]}}